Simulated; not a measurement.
{"formula": "SrAg2MnV2O8", "space_group": "C2/c", "property": "electric field gradients and quadrupole couplings", "method": {"name": "r²SCAN+U (U = 1.7 eV on Mn and 1 eV on V)", "program": "dft", "known_error": "In our tests on 74 crystals, none a known magnet or with a U, 83 quadrupole couplings lay typically 10% from the measured ones, but small ones can be far off, and in four salts with nearly degenerate d orbitals Fe's Mössbauer splittings were mostly 1.6 to 3 times too large."}, "notes": ["The gradients are for atoms at rest. Vzz is the tensor's principal value of largest size. A coupling is the size of eQVzz/h, for the isotope's tabulated quadrupole moment Q (Stone, IAEA, INDC(NDS)-0833, 2021). A site's number counts its element's sites in the structure's order.", "The gradients are those of the magnetic state, whose order, uneven filling of the orbitals or slight distortion can give a site a gradient or an asymmetry that the structure's symmetry forbids. Where it makes a site's atoms differ, the largest is given. An NQR line leaves out the hyperfine field of that order, which would split it.", "The remaining notes are on the crystal's structure and ground state.", "In our tests on oxides, the gap in r²SCAN with a U missed measured ones by 0.5 eV on average, and was about as often too wide as too narrow.", "r²SCAN+U can choose the wrong magnetic order, or give one to a crystal that really has none."], "caution": "Some of these results are doubtful; see the notes after them.", "values": {"sites": {"Ag": {"Vzz_1e21_V_per_m2": -9.67, "asymmetry": 0.07}, "Sr": {"Vzz_1e21_V_per_m2": 4.33, "asymmetry": 0.58, "isotope": "87Sr", "quadrupole_coupling_size_MHz": 32.0, "highest_NQR_line_MHz": 5.18}, "Mn": {"Vzz_1e21_V_per_m2": 2.78, "asymmetry": 0.64, "isotope": "55Mn", "quadrupole_coupling_size_MHz": 22.2, "highest_NQR_line_MHz": 6.22}, "V": {"Vzz_1e21_V_per_m2": 1.6, "asymmetry": 0.57, "Vzz_axis": "at 54° to its shortest bond (to O)", "isotope": "51V", "quadrupole_coupling_size_MHz": 2.02, "highest_NQR_line_MHz": 0.417}, "O1": {"Vzz_1e21_V_per_m2": 2.11, "asymmetry": 0.59, "isotope": "17O", "quadrupole_coupling_size_MHz": 1.31, "highest_NQR_line_MHz": 0.37}, "O2": {"Vzz_1e21_V_per_m2": -2.04, "asymmetry": 0.49, "isotope": "17O", "quadrupole_coupling_size_MHz": 1.27, "highest_NQR_line_MHz": 0.364}, "O3": {"Vzz_1e21_V_per_m2": 2.26, "asymmetry": 0.92, "isotope": "17O", "quadrupole_coupling_size_MHz": 1.4, "highest_NQR_line_MHz": 0.375}, "O4": {"Vzz_1e21_V_per_m2": 3.15, "asymmetry": 0.17, "isotope": "17O", "quadrupole_coupling_size_MHz": 1.95, "highest_NQR_line_MHz": 0.581}}}, "structure": {"cell": {"a": 9.764, "b": 5.605, "c": 13.789, "beta": 90.55}, "sites": [["Ag", "8f", 0.1623, 0.4484, 0.0959], ["Sr", "4e", 0, 0.9169, 0.25], ["Mn", "4a", 0, 0, 0], ["V", "8f", 0.1735, 0.4607, 0.3696], ["O", "8f", 0.0724, 0.2088, 0.3812], ["O", "8f", 0.112, 0.308, 0.9401], ["O", "8f", 0.1589, 0.097, 0.5977], ["O", "8f", 0.1677, 0.4408, 0.7536]], "relaxed_in": "r²SCAN+U (U = 1.7 eV on Mn and 1 eV on V)", "starting_structure": "a measured one from the Crystallography Open Database"}, "ground_state": {"method": "r²SCAN+U", "program": "dft", "energy_above_hull_meV_per_atom": 23, "magnetic_order": "ferromagnetic", "kind_of_order_is_decided_in_this_method": false}, "notes_on_the_results": {"notes": ["By Löwdin's projections, V's d orbitals hold 3.28 electrons, and dxy + dx²−y² − (dxz + dyz)/2 − dz² is +0.03, with z along the axis of Vzz. These counts move charge from anions to cations, so they compare only between sites with like neighbours, and to about 0.03 electron. A positive imbalance makes Vzz more positive, but uneven p orbitals, which aren't counted, often outweigh it.", "Where the asymmetry is near 1, Vzz's sign and axis say little.", "The remaining notes are on the crystal's structure and ground state.", "The magnetic order is undecided, since the lowest states are too close to rank with confidence."]}, "run_times": {"this_property": ["r²SCAN+U single point with electric field gradients (28 atoms, 120 k-points, spin-polarised): 24 s on 16 vCPUs (AMD EPYC).", "r²SCAN+U single point (28 atoms, 120 k-points, spin-polarised): 62 s on 16 vCPUs (AMD EPYC).", "Together these used 23 vCPU-minutes."]}}